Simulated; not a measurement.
{"formula": "Pt8Zn2Ge", "space_group": "C2/m", "property": "orbital make-up of the electronic states", "method": {"name": "r²SCAN, with Löwdin's projections of the states", "program": "our DFT code", "known_error": "In our tests on 61 crystals, our DFT code and VASP agreed within 0.05 eV on a centre and 1 point on a share nine times in ten, but another choice of orbitals often changes a share by 10 to 60% of itself, and typically moves a centre by 0.1 eV, or by 0.3 for an early metal's d and 0.7 for a metal's p."}, "notes": ["Our DFT code projects the states on free atoms' orbitals, made orthogonal by Löwdin's method, and our own script averages over energy, so counts and shares are approximate.", "A shell's centre is the mean energy of the middle 80% of its filled states, over all its element's atoms, and its marks are the means around their 10% and 90% points. Its count includes its share of the bonds, so a formally empty shell has one too.", "In our tests against measurement (in arXiv:1505.05245 and arXiv:2007.11150), r²SCAN put the d states of Zn and Cd 1.6 to 3.2 eV too high.", "Energies are from the Fermi level, and states are counted down to −12 eV, or −17 for Zn 3d, Ge 4s and Ge 4p. A shell may have gaps between its marks, so its centre is a mean and needn't be a level. Weight in a distant band can pull a mark far out, and the centre too.", "Densities of states are of both spins, and are converged to about 5%, except beside narrow peaks and in dips. Those at the Fermi level are averaged over about 0.1 eV, so beside a steep edge they take in its tail.", "The rest of the states lies in shells that aren't named, such as most elements' outer s, or in no orbital, as between the atoms. Most metals' empty p shells aren't projected on, so their neighbours' counts and shares take in part of that weight.", "These states are calculated without spin–orbit coupling, which would split Pt 5d."], "structure": {"cell": {"a": 14.011, "b": 4.104, "c": 5.885, "beta": 102.15}, "sites": [["Pt", "4i", 0.0917, 0, 0.4451], ["Pt", "4i", 0.1685, 0, 0.9223], ["Pt", "4i", 0.341, 0, 0.7774], ["Pt", "4i", 0.4612, 0, 0.2577], ["Zn", "4i", 0.2805, 0, 0.3407], ["Ge", "2a", 0, 0, 0]], "relaxed_in": "r²SCAN", "starting_structure": "a calculated one from the Alexandria database"}, "values": {"filled_shells": {"Pt 5d": {"electrons_per_atom": 9.1, "centre_eV": -3.32, "lower_mark_eV": -6.0, "upper_mark_eV": -1.0}, "Zn 3d": {"electrons_per_atom": 10.0, "centre_eV": -7.24, "lower_mark_eV": -7.6, "upper_mark_eV": -5.9}, "Ge 4s": {"electrons_per_atom": 1.5, "centre_eV": -9.7, "lower_mark_eV": -11.4, "upper_mark_eV": -2.4}, "Ge 4p": {"electrons_per_atom": 2.7, "centre_eV": -5.16, "lower_mark_eV": -7.7, "upper_mark_eV": -1.4}}, "states_at_the_fermi_level_per_eV_per_atom": 0.57, "mean_states_per_eV_per_atom_in_ranges_from_the_fermi_level": {"−1.5 to 0 eV": 0.94, "−0.3 to 0 eV": 0.58, "0 to 0.3 eV": 0.57, "0 to 1.5 eV": 0.39}, "shares_at_the_fermi_level_percent": {"Pt 5d": 78, "Ge 4p": 4, "Ge 4s": 2, "the rest": 16}, "states_at_the_fermi_level_per_eV_per_atom_of_its_element": {"Pt 5d": 0.61, "Zn 3d": 0.012, "Ge 4s": 0.13, "Ge 4p": 0.27}}, "ground_state": {"method": "r²SCAN", "program": "our DFT code", "energy_above_hull_meV_per_atom": 93, "magnetic_order": "none"}, "notes_on_the_results": {"notes": ["Within 1.5 eV of the Fermi level the density of states, per eV and atom and averaged over about 0.1 eV, is highest (1.30) at the lower end of that range. Within 1.5 eV of the Fermi level it is lowest (0.30) at +1.30 eV."]}, "run_times": {"this_property": ["Our DFT code, r²SCAN single point with density of states (11 atoms, 486 k-points, 3,468-point k-mesh for the density of states): 74 s on 16 vCPUs (AMD EPYC)."]}}